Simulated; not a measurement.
{"material": "amorphous Hf₅₀Si₃₀Zr₁₃La₇ oxide", "family": "amorphous high-κ oxides", "design": {"base": "Hf", "second": "La", "second_percent": 7, "third": "Zr", "third_percent": 13, "fourth": "Si", "fourth_percent": 30, "nitrogen": 0}, "nominal_atomic_percent": {"Hf": 16.86, "La": 2.36, "O": 66.27, "Si": 10.12, "Zr": 4.38}, "method": "One cell of this glass, which learned potentials quenched from the melt and DFT then relaxed. One cell's values scatter about the glass's. Springs kept the hot anions from pairing. So fast a quench leaves more disorder than a real glass has, and the composition may really crystallise or unmix. VASP then calculated the cells in r²SCAN+rVV10 at one k-point, without spin. A cell counts as relaxed if no force is over 0.15 eV/Å. A learned potential proposes how the ions follow a strain or a field, and directions in which it slides are pinned. That can leave one cell's modulus a fifth too high. The moduli are Voigt's averages, an upper bound. Neighbours are counted within 1.32 times the cation's usual distance to its three nearest anions, and their means are over the cations. The mean bond length averages each kind of bond's median. The formation energy is from the elements' crystals and molecules, whose runs had their own cutoff and k-meshes, with no correction. The electrons' responses are plain r²SCAN's. The spectrum is of independent electrons on a finer mesh, with the empty bands raised by HSE06's shift. Tauc's line is fitted where α is 30,000 to 200,000 per cm, and no gap is given where it ends well below the cells' lowest transitions. The index is at 633 nm, from ε∞ in a finite field, with that spectrum's dispersion.", "check_against_measurements": {"summary": "Against measurements on dense films and bulk glasses of oxides and oxynitrides, this method's mean error, and its root-mean-square error in a change, were: density 1% low and 5% (45 cases); Young's modulus 18% low and 21% (29 cases); index 1% high and 3% (34 cases); dielectric constant κ 3% low and 37% (76 cases); Tauc gap 13% low and 23% (31 cases, and 1 with no value). Over amorphous materials of all sorts, they were 1% high and 2% for 50 bond lengths, and 1% high and 13% for 53 coordination numbers. No formation energy or thermal conductivity was compared.", "properties": {"density": {"bar": "met", "least_change_taken_as_resolved": "12%"}, "Young's modulus": {"bar": "missed, with an error in a change of 21% (23% among films), against a bar of 11% and 64% for predicting no change", "least_change_taken_as_resolved": "26%"}, "refractive index": {"bar": "missed, with an error in a change of 4.1% among films, against a bar of 3.5% and 19% for predicting no change", "least_change_taken_as_resolved": "7%"}, "dielectric constant κ": {"bar": "missed, with an error in a change of 37% (45% among films), against a bar of 15% and 90% for predicting no change", "least_change_taken_as_resolved": "57%"}, "Tauc gap": {"bar": "missed, with an error in a change of 23%, against a bar of 9% and 39% for predicting no change", "least_change_taken_as_resolved": "26%"}, "mean bond length": {"bar": "missed, with an error in a change of 2.7% among films, against a bar of 2% and 22% for predicting no change", "least_change_taken_as_resolved": "4%"}, "mean coordination number": {"bar": "missed, with an error in a change of 13% (15% among films), against a bar of 10% and 69% for predicting no change", "least_change_taken_as_resolved": "17%"}}}, "atoms_in_the_cell": {"Hf": 17, "La": 2, "O": 65, "Si": 10, "Zr": 4}, "density_g_per_cm3": 6.65, "youngs_modulus_gpa": 131.392, "mean_coordination": 5.727, "mean_bond_length_angstrom": 2.048, "formation_energy_ev_per_atom": -3.508, "static_dielectric_constant": 13.949, "refractive_index": 1.929, "tauc_gap_ev": 5.858, "bulk_modulus_gpa": 91.828, "shear_modulus_gpa": 52.077, "electronic_dielectric_constant": 3.632, "hse06_gap_between_levels_at_gamma_ev": 5.498, "failures": [], "structure_from_the_learned_potential": {"cubic_cell_side_angstrom": 10.783, "positions_angstrom": {"Hf": [[1.789, 9.453, 2.023], [4.65, 7.621, 1.173], [3.048, 9.815, 8.042], [4.744, 4.813, 9.165], [10.104, 6.953, 7.704], [7.061, 5.117, 6.684], [5.59, 10.343, 2.664], [9.605, 3.004, 6.256], [4.786, 1.798, 7.54], [6.369, 10.386, 9.996], [10.484, 4.44, 0.058], [0.432, 9.042, 5.256], [9.06, 10.643, 7.352], [4.131, 2.359, 3.755], [3.602, 9.479, 4.86], [0.566, 5.322, 4.873], [1.485, 4.188, 8.077]], "La": [[2.888, 1.906, 10.727], [7.828, 7.8, 4.541]], "O": [[3.851, 8.889, 2.894], [5.978, 0.878, 6.206], [8.903, 7.742, 2.049], [8.753, 7.18, 9.167], [4.289, 2.902, 5.847], [5.987, 3.156, 3.527], [9.858, 6.108, 3.683], [9.887, 1.048, 3.026], [3.456, 8.244, 9.022], [0.438, 7.092, 5.827], [5.061, 9.747, 0.727], [2.649, 7.977, 0.861], [8.334, 6.595, 6.559], [6.453, 8.306, 2.381], [4.938, 5.209, 6.847], [0.353, 3.403, 1.577], [10.682, 3.413, 4.505], [3.091, 3.483, 2.341], [2.893, 5.529, 8.648], [4.704, 9.482, 6.756], [6.067, 3.167, 8.307], [1.748, 10.699, 9.4], [5.801, 9.307, 4.635], [2.327, 4.821, 6.149], [7.392, 0.504, 8.468], [0.757, 8.28, 9.009], [3.443, 3.113, 8.545], [8.365, 3.979, 7.633], [2.278, 8.933, 6.325], [7.713, 4.301, 2.325], [7.528, 9.481, 6.464], [0.542, 8.121, 3.001], [5.088, 3.71, 0.092], [9.972, 8.86, 6.926], [5.009, 1.488, 1.944], [7.782, 9.638, 0.484], [0.42, 5.698, 9.162], [0.968, 2.566, 6.887], [6.964, 1.552, 10.767], [9.856, 10.317, 9.162], [1.94, 0.774, 1.798], [9.408, 9.623, 4.337], [0.466, 0.212, 6.104], [1.81, 9.977, 4.034], [8.703, 3.675, 10.481], [6.497, 5.911, 8.68], [10.606, 4.854, 6.824], [0.418, 9.526, 0.573], [4.322, 6.336, 10.452], [4.272, 6.016, 2.237], [4.056, 4.667, 4.297], [9.485, 1.822, 7.905], [2.985, 0.796, 6.77], [7.386, 0.245, 3.276], [1.826, 5.602, 3.352], [8.832, 1.127, 5.477], [4.512, 0.396, 9.032], [6.667, 5.685, 4.564], [2.117, 1.919, 4.568], [4.301, 0.41, 4.1], [6.459, 8.631, 9.026], [0.023, 6.199, 1.056], [1.082, 3.277, 9.85], [6.899, 7.114, 0.265], [7.96, 3.775, 5.181]], "Si": [[10.326, 6.973, 2.381], [7.165, 7.232, 9.383], [1.629, 1.353, 6.058], [6.089, 10.067, 6.109], [7.63, 8.248, 1.227], [3.245, 5.033, 2.926], [8.828, 0.351, 4.02], [7.153, 4.291, 3.836], [0.422, 9.745, 9.765], [3.87, 4.488, 5.887]], "Zr": [[6.419, 2.94, 1.316], [7.925, 2.484, 9.041], [2.226, 7.017, 9.86], [0.714, 2.126, 2.952]]}}, "structure_relaxed_by_dft": {"cubic_cell_side_angstrom": 10.766, "positions_angstrom": {"Hf": [[1.794, 9.45, 2.031], [4.636, 7.623, 1.152], [3.025, 9.792, 8.047], [4.726, 4.809, 9.136], [10.09, 6.929, 7.679], [7.044, 5.081, 6.695], [5.571, 10.328, 2.658], [9.599, 2.986, 6.256], [4.799, 1.789, 7.517], [6.35, 10.385, 9.969], [10.466, 4.447, 0.055], [0.442, 9.018, 5.252], [9.044, 10.62, 7.336], [4.112, 2.347, 3.74], [3.601, 9.454, 4.859], [0.567, 5.306, 4.868], [1.491, 4.184, 8.063]], "La": [[2.913, 1.886, 10.703], [7.812, 7.769, 4.541]], "O": [[3.85, 8.887, 2.881], [5.978, 0.878, 6.17], [8.894, 7.731, 2.034], [8.748, 7.166, 9.152], [4.289, 2.888, 5.838], [5.983, 3.124, 3.529], [9.843, 6.107, 3.68], [9.875, 1.035, 3.013], [3.478, 8.24, 9.039], [0.458, 7.07, 5.828], [5.037, 9.741, 0.711], [2.64, 7.977, 0.858], [8.329, 6.558, 6.545], [6.439, 8.3, 2.377], [4.919, 5.21, 6.83], [0.323, 3.423, 1.591], [10.672, 3.398, 4.503], [3.081, 3.488, 2.317], [2.887, 5.544, 8.603], [4.694, 9.489, 6.761], [6.069, 3.198, 8.254], [1.731, 10.699, 9.398], [5.781, 9.273, 4.631], [2.318, 4.79, 6.124], [7.349, 0.522, 8.423], [0.77, 8.287, 8.992], [3.443, 3.119, 8.503], [8.384, 3.972, 7.635], [2.271, 8.912, 6.331], [7.692, 4.301, 2.329], [7.52, 9.452, 6.441], [0.551, 8.114, 3.009], [5.082, 3.688, 0.071], [9.96, 8.839, 6.914], [4.989, 1.49, 1.933], [7.749, 9.648, 0.492], [0.413, 5.695, 9.145], [0.971, 2.556, 6.888], [6.944, 1.54, 10.74], [9.816, 10.296, 9.156], [1.954, 0.781, 1.803], [9.394, 9.596, 4.33], [0.463, 0.209, 6.095], [1.817, 9.974, 4.043], [8.688, 3.668, 10.477], [6.479, 5.909, 8.665], [10.592, 4.839, 6.813], [0.408, 9.514, 0.592], [4.278, 6.285, 10.462], [4.277, 6.043, 2.264], [4.052, 4.64, 4.277], [9.484, 1.805, 7.905], [2.989, 0.785, 6.759], [7.365, 0.245, 3.281], [1.827, 5.608, 3.352], [8.825, 1.113, 5.472], [4.488, 0.413, 9.032], [6.638, 5.649, 4.588], [2.118, 1.921, 4.562], [4.298, 0.407, 4.099], [6.459, 8.632, 8.992], [0.055, 6.205, 1.051], [1.102, 3.301, 9.858], [6.879, 7.118, 0.254], [7.954, 3.744, 5.183]], "Si": [[10.319, 6.974, 2.377], [7.158, 7.231, 9.358], [1.631, 1.347, 6.05], [6.081, 10.048, 6.096], [7.616, 8.248, 1.224], [3.246, 5.034, 2.911], [8.815, 0.339, 4.012], [7.138, 4.264, 3.847], [0.405, 9.738, 9.765], [3.866, 4.471, 5.867]], "Zr": [[6.412, 2.932, 1.311], [7.923, 2.484, 9.026], [2.215, 7.006, 9.846], [0.706, 2.133, 2.948]]}}, "run_times": ["melt and quench on the learned potential PET-MAD-S 1.6 (with VASP's single points, to correct its pressure), 6 runs (98 to 101 atoms): 8,227 to 9,980 s each on 4 vCPUs (AMD EPYC).", "r²SCAN+rVV10 relaxation in VASP, 6 runs (98 to 101 atoms): 385 to 4,914 s each on 16 vCPUs (AMD EPYC, Intel Xeon).", "r²SCAN response to a field in VASP, 4 runs (98 to 101 atoms): 2,502 to 3,749 s each on 16 vCPUs (AMD EPYC).", "r²SCAN+rVV10 force constants in VASP, 4 runs (98 to 101 atoms): 456 to 1,008 s each on 16 vCPUs (AMD EPYC, Intel Xeon).", "r²SCAN+rVV10 elastic constants in VASP, 6 runs (98 to 101 atoms): 918 to 4,408 s each on 16 vCPUs (AMD EPYC).", "HSE06 levels in VASP, 4 runs (98 to 101 atoms): 261 to 571 s each on 16 vCPUs (AMD EPYC).", "r²SCAN optical spectrum in VASP, 4 runs (98 to 101 atoms): 551 to 1,232 s each on 16 vCPUs (AMD EPYC, Intel Xeon)."]}